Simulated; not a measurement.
{"material": "Rh(001) on WO₃(001) (monoclinic tungsten trioxide structure)", "family": "metal films on oxides and halides", "design": {"metal": "Rh(001)", "substrate": "WO3(001)"}, "interface": "Rh(001) on WO₃(001) (monoclinic tungsten trioxide structure)", "metal_structure": "fcc", "model": "A clean film on a clean face, at 0 K. It is strained to a common cell with at least six of its atoms to a layer, and never to a smaller one or a multiple of that, even where the two lattices match, so it usually meets the face at many different sites. The work of adhesion is the work to part them, or twice the metal's surface energy if that is less. The contact angle follows from it by the Young–Dupré equation.", "method": "r²SCAN+rVV10 with PAW at 450 eV, in the DFT code. The learned potential PET-MAD searched for the face's reconstruction and the film's placing, and DFT relaxed the lowest that it found, with the ceramic's lower half held and the film's outer layers rigid. There is no dipole correction. Each material's crystal and surface energy, and an insulator's band edges, were calculated once beforehand, and aren't among this design's timed runs.", "check_against_measurements": {"summary": "The work of adhesion was compared with published wetting, mostly read at second hand (Harding 1970, Ogino 1973, Li 1992, Gladkikh 2015, and others). Nearly all is of liquid drops, whose works were divided by 0.78, the median ratio of the liquids' measured tensions to the calculated surface energies. On 46 pairs, changes were 0.73 J/m² off, against 0.84 for predicting none, but changes of substrate alone were no better than predicting none, and Fe, Co and Ni on silica came out about 1 J/m² too low. So the least change is supported only for a change of metal. A single contact angle, fitted to all pairs, does better, at 0.60. Pairs that reacted in the laboratory were left out, though some are allowed here, such as Ti on MgO. The angle was not scored, and the height and the barrier are unchecked. Three pairs that were found later, on Y₂O₃ and BaTiO₃, were missed by 0.4 to 0.6 J/m², and leave those figures nearly as they are. Only 16 of the listed crystals were compared, so the rest are unchecked, as are films of Sb, Bi and compounds.", "properties": {"work of adhesion": {"bar": "missed, with an error in a change of 0.73 J/m² where at most 0.45 was allowed, and 73% of signs right where 80% were needed", "least_change_taken_as_resolved": "0.8 J/m²"}}, "failed": {"a work of adhesion's change between two substrates": "an error in a change of 0.68 J/m², against a bar of 0.45 and 0.60 for predicting no change"}}, "known_limit": "The work to part is the strained film's, while the metal's surface energy is the unstrained one. The contact angle, the cap on the work of adhesion and any interface energy therefore mix the two, and may be biased where the strain changes the film's area by over 5%, as it does in this cell. The size of that bias wasn't calculated.", "warnings": ["A barrier below about 1 eV may be no barrier at all, since r²SCAN's Fermi level stops near its own conduction edge, which lies up to 0.8 eV below HSE06's.", "There is no Hubbard U, and no spin unless the metal is a magnet, so electrons that pass to the oxide's cations are poorly described."], "work_of_adhesion_J_per_m2": 0.97, "work_to_part_J_per_m2": 0.97, "work_to_part_before_sides_relax_J_per_m2": 1.4, "work_to_part_by_PET_MAD_J_per_m2": 0.52, "given_back_as_sides_relax_J_per_m2": {"film": 0.02, "ceramic": 0.4}, "contact_angle_degrees": 133, "metal_surface_energy_J_per_m2": 3.08, "ceramic_surface_energy_mean_of_both_faces_J_per_m2": 0.64, "first_layer_above_highest_ceramic_atom_angstrom": 1.61, "first_layer_to_nearest_ceramic_atom": {"Rh–O": {"least_angstrom": 2.04, "mean_angstrom": 2.69, "film_atoms": 8, "film_atoms_near_the_least": 4, "near_means_within_angstrom": 0.35}, "Rh–W": {"least_angstrom": 3.57, "mean_angstrom": 3.9, "film_atoms": 8, "film_atoms_near_the_least": 4, "near_means_within_angstrom": 0.35}}, "in_the_top_angstrom_of_a_cell_of_the_bare_face": "2 O", "area_angstrom2": 54.1, "film_principal_strains": [-0.019, -0.0396], "angle_as_laid_between_film_shortest_in_plane_bond_and_face_shortest_repeat_degrees": 45.6, "k_mesh": [4, 4, 1], "electron_barrier_with_HSE06_edges_eV": 0.29, "ceramic_HSE06_gap_on_its_mesh_eV": 3.1, "barrier_range_over_the_middle_atoms_eV": 0.38, "barrier_definition": "The bulk's HSE06 conduction edge, lined up on the electrostatic potential at the slab's middle atoms, less the slab's r²SCAN+rVV10 Fermi level. The range is the span of those atoms' line-ups. That span is between single sites of a thin, relaxed slab, and isn't the mean's error. In 173 test designs the innermost atoms alone moved the mean by at most about 0.25 eV.", "bulk_HSE06_and_r2SCAN_edges_seconds_on_16_CPUs": 1172, "crystals": ["WO₃ is indexed in P21/c, with a = 7.277 Å, b = 7.432 Å, c = 10.402 Å, β = 132.9°, as DFT relaxed it. It started from the Crystallography Open Database's entry 2106382, which PET-MAD relaxed first."], "structure_relaxed_by_PET_MAD": {"cell_angstrom": [[7.277, 0.0, 0.0], [0.0, 7.432, 0.0], [0.0, 0.0, 34.24]], "elements": ["O", "O", "O", "O", "O", "W", "W", "O", "O", "W", "W", "O", "O", "O", "O", "O", "O", "O", "O", "O", "O", "W", "W", "O", "O", "W", "W", "O", "O", "O", "O", "O", "O", "O", "O", "O", "O", "W", "W", "O", "O", "W", "W", "O", "O", "O", "O", "O", "O", "O", "O", "O", "O", "W", "W", "O", "O", "W", "W", "O", "O", "O", "O", "O", "Rh", "Rh", "Rh", "Rh", "Rh", "Rh", "Rh", "Rh", "Rh", "Rh", "Rh", "Rh", "Rh", "Rh", "Rh", "Rh", "Rh", "Rh", "Rh", "Rh", "Rh", "Rh", "Rh", "Rh", "Rh", "Rh", "Rh", "Rh", "Rh", "Rh", "Rh", "Rh"], "positions_angstrom": [[2.496, 3.862, 5.516], [5.544, 0.292, 5.5], [6.014, 5.604, 7.262], [0.443, 0.199, 7.166], [0.349, 3.53, 7.195], [5.916, 3.893, 7.898], [2.147, 7.356, 7.901], [2.436, 1.771, 7.266], [1.993, 5.554, 7.687], [2.249, 3.606, 7.164], [5.81, 0.164, 7.158], [4.001, 7.247, 7.718], [4.058, 3.915, 7.767], [5.695, 1.956, 7.661], [6.216, 4.09, 9.584], [1.895, 0.189, 9.588], [6.154, 7.292, 9.467], [1.942, 3.378, 9.484], [2.492, 5.518, 11.187], [4.108, 3.466, 11.165], [4.07, 0.284, 11.188], [2.287, 7.246, 11.736], [5.888, 3.876, 11.767], [6.212, 1.935, 11.24], [5.605, 5.664, 11.728], [5.929, 0.155, 11.164], [2.243, 3.537, 11.184], [0.48, 4.001, 11.773], [0.415, 7.172, 11.783], [2.046, 1.812, 11.741], [2.609, 7.055, 13.41], [5.633, 3.508, 13.427], [2.61, 3.924, 13.506], [5.634, 0.377, 13.523], [6.189, 5.584, 15.227], [0.562, 0.222, 15.169], [0.473, 3.416, 15.174], [5.966, 3.851, 15.706], [2.343, 7.257, 15.721], [2.623, 1.748, 15.224], [2.041, 5.485, 15.672], [2.33, 3.54, 15.148], [5.973, 0.158, 15.178], [4.179, 7.123, 15.728], [4.127, 3.93, 15.754], [5.761, 1.88, 15.747], [6.242, 3.972, 17.471], [2.137, 0.092, 17.481], [6.315, 7.222, 17.337], [2.061, 3.368, 17.332], [2.631, 5.478, 19.216], [4.187, 3.442, 19.232], [4.238, 0.244, 19.245], [2.419, 7.273, 19.546], [6.016, 3.805, 19.545], [6.309, 1.863, 19.226], [5.745, 5.633, 19.576], [6.093, 0.051, 19.017], [2.326, 3.537, 19.018], [0.631, 3.983, 19.649], [0.521, 7.148, 19.686], [2.147, 1.815, 19.608], [2.58, 7.192, 21.34], [5.913, 3.574, 21.331], [8.777, 6.302, 22.966], [6.986, 4.482, 22.972], [8.791, 10.048, 22.986], [6.982, 8.183, 22.992], [5.165, 6.334, 22.999], [10.608, 4.463, 23.006], [5.136, 10.011, 22.973], [10.626, 8.207, 22.983], [10.614, 6.323, 24.912], [8.786, 4.466, 24.875], [10.616, 10.03, 24.87], [8.792, 8.184, 24.911], [6.984, 6.322, 24.87], [5.154, 4.467, 24.912], [6.976, 10.038, 24.91], [5.155, 8.192, 24.875], [8.792, 6.324, 26.846], [6.973, 4.466, 26.846], [8.792, 10.04, 26.846], [6.973, 8.182, 26.846], [5.154, 6.324, 26.846], [10.612, 4.466, 26.846], [5.154, 10.04, 26.846], [10.612, 8.182, 26.846], [10.612, 6.324, 28.74], [8.792, 4.466, 28.74], [10.612, 10.04, 28.74], [8.792, 8.182, 28.74], [6.973, 6.324, 28.74], [5.154, 4.466, 28.74], [6.973, 10.04, 28.74], [5.154, 8.182, 28.74]]}, "structure_relaxed_by_DFT": {"cell_angstrom": [[7.277, 0.0, 0.0], [0.0, 7.432, 0.0], [0.0, 0.0, 34.24]], "elements": ["O", "O", "O", "O", "O", "W", "W", "O", "O", "W", "W", "O", "O", "O", "O", "O", "O", "O", "O", "O", "O", "W", "W", "O", "O", "W", "W", "O", "O", "O", "O", "O", "O", "O", "O", "O", "O", "W", "W", "O", "O", "W", "W", "O", "O", "O", "O", "O", "O", "O", "O", "O", "O", "W", "W", "O", "O", "W", "W", "O", "O", "O", "O", "O", "Rh", "Rh", "Rh", "Rh", "Rh", "Rh", "Rh", "Rh", "Rh", "Rh", "Rh", "Rh", "Rh", "Rh", "Rh", "Rh", "Rh", "Rh", "Rh", "Rh", "Rh", "Rh", "Rh", "Rh", "Rh", "Rh", "Rh", "Rh", "Rh", "Rh", "Rh", "Rh"], "positions_angstrom": [[2.496, 3.862, 5.516], [5.544, 0.292, 5.5], [6.014, 5.604, 7.262], [0.443, 0.199, 7.166], [0.349, 3.53, 7.195], [5.916, 3.893, 7.898], [2.147, 7.356, 7.901], [2.436, 1.771, 7.266], [1.993, 5.554, 7.687], [2.249, 3.606, 7.164], [5.81, 0.164, 7.158], [4.001, 7.247, 7.718], [4.058, 3.915, 7.767], [5.695, 1.956, 7.661], [6.216, 4.09, 9.584], [1.895, 0.189, 9.588], [6.154, 7.292, 9.467], [1.942, 3.378, 9.484], [2.492, 5.518, 11.187], [4.108, 3.466, 11.165], [4.07, 0.284, 11.188], [2.287, 7.246, 11.736], [5.888, 3.876, 11.767], [6.212, 1.935, 11.24], [5.605, 5.664, 11.728], [5.929, 0.155, 11.164], [2.243, 3.537, 11.184], [0.48, 4.001, 11.773], [0.415, 7.172, 11.783], [2.046, 1.812, 11.741], [2.609, 7.055, 13.41], [5.633, 3.508, 13.427], [2.61, 3.924, 13.506], [5.634, 0.377, 13.523], [6.188, 5.606, 15.208], [0.55, 0.263, 15.153], [0.478, 3.449, 15.16], [5.986, 3.847, 15.725], [2.31, 7.319, 15.742], [2.623, 1.782, 15.233], [2.037, 5.524, 15.67], [2.347, 3.596, 15.167], [5.95, 0.145, 15.188], [4.159, 7.163, 15.739], [4.133, 3.973, 15.756], [5.753, 1.909, 15.736], [6.272, 3.998, 17.472], [2.085, 0.156, 17.487], [6.318, 7.239, 17.331], [2.046, 3.396, 17.332], [2.612, 5.52, 19.182], [4.185, 3.466, 19.209], [4.226, 0.278, 19.232], [2.394, 7.35, 19.552], [6.023, 3.8, 19.552], [6.304, 1.883, 19.229], [5.74, 5.652, 19.574], [6.074, 0.049, 19.02], [2.332, 3.609, 19.019], [0.627, 4.006, 19.676], [0.504, 7.185, 19.713], [2.144, 1.861, 19.636], [2.572, 7.187, 21.336], [5.882, 3.587, 21.332], [8.786, 6.288, 22.914], [7.002, 4.482, 22.92], [8.8, 10.037, 22.958], [6.989, 8.173, 22.963], [5.169, 6.322, 22.972], [10.619, 4.456, 22.979], [5.141, 9.994, 22.93], [10.648, 8.207, 22.938], [10.625, 6.316, 24.872], [8.797, 4.458, 24.856], [10.621, 10.027, 24.861], [8.801, 8.178, 24.873], [6.992, 6.317, 24.854], [5.165, 4.462, 24.871], [6.988, 10.031, 24.872], [5.168, 8.182, 24.863], [8.804, 6.318, 26.819], [6.984, 4.459, 26.819], [8.804, 10.034, 26.819], [6.984, 8.176, 26.819], [5.165, 6.318, 26.819], [10.623, 4.459, 26.819], [5.165, 10.034, 26.819], [10.623, 8.176, 26.819], [10.623, 6.318, 28.713], [8.804, 4.459, 28.713], [10.623, 10.034, 28.713], [8.804, 8.176, 28.713], [6.984, 6.318, 28.713], [5.165, 4.459, 28.713], [6.984, 10.034, 28.713], [5.165, 8.176, 28.713]]}, "run_times": ["search of a film's placings with PET-MAD (96 atoms): 98 s on 16 vCPUs (AMD EPYC).", "r²SCAN+rVV10 relaxation of a slab, 5 runs (32 to 96 atoms): 43 to 490 s each on 16 vCPUs (AMD EPYC, Intel Xeon).", "r²SCAN+rVV10 levels of a slab (96 atoms): 77 s on 16 vCPUs (AMD EPYC)."]}